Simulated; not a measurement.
{"material": "amorphous SiO₂/largely crystalline HfO₂ with an oxide layer of 75% V and 25% Sc", "family": "dipole layers between amorphous silica and largely crystalline hafnia", "design": {"dopant": "V", "codopant": "Sc", "share": 25}, "added_cations_1e14_per_cm2": {"Sc": 1.81, "V": 5.44}, "method": "Learned potentials made this structure. NEP89 quenched the two films, and PET-MAD relaxed them, and then, with every mass set to 25 u, melted the middle of the stack at 5000 K, held it at 3200 K for 4.5 ps, cooled it to 1400 K in 9 ps and then to 100 K, and relaxed it. r²SCAN at 500 eV (PAW, Γ point, dipole correction) then relaxed it for up to 12 steps, towards 0.12 eV/Å. Atoms tagged 0 stayed where the potentials put them, and those tagged 2 moved as one body. The undoped stacks' and crystalline oxides' values were calculated beforehand in the DFT code, with the same PAW files. A threshold shift is the vacuum step of a blank, which is the same stack with a layer of HfO₂, less this stack's.", "check_against_measurements": "This method missed its check: for six elements, differences between mean shifts were 0.32 V off, where 0.25 was allowed and predicting no change gives 0.44. That supports a large change's direction, and not its size. The other quantities are unchecked. Measured with Sc alone, in other stacks: −0.05 V for a whole film of its oxide, with fixed charge taken out (Adachi et al., ECS Transactions 11(4), 157, 2007). No measured shift was compared for V.", "limits": "There is no silicon channel, gate metal or fixed charge, and the layer was put at the interface by hand. The potentials have no explicit long-range electrostatics. PET-MAD's energies favour large dipoles more than r²SCAN's do, so it probably exaggerates differences between layers. The slab's free faces can set its gap. The melt's height is fixed by an assumed volume for each oxide, which the added thickness mostly repeats.", "note": "This is one small glass. Its step scatters from glass to glass by 0.6 to 1.2 V, depending on the layer, so only the mean of many is a prediction. A state's shares are as the DFT code divides it among the atoms, and another division would give other shares.", "zero_of_the_shifts": "The blank only adds HfO₂ to HfO₂, which should shift nothing, yet its vacuum step lies 0.26 ± 0.05 V from that of the stack with no layer, for an unknown cause. So the zero of these shifts is unsure by about that much, and those from the blank were mostly more negative than the measured ones. This layer's mean shift is negative from the blank and positive from the stack with no layer, so the calculation doesn't show which way it moves a threshold.", "threshold_shift_of_all_cells_V": {"mean": -0.127, "standard_error": 0.072, "cells": 121, "mean_from_the_stack_with_no_layer": 0.141}, "r2SCAN": {"vacuum_step_hafnia_less_silica_eV": -0.762, "slab_gap_eV": 1.9, "highest_filled_state_shares": {"O": 0.94, "Si": 0.0, "Hf": 0.06, "Sc": 0.0, "V": 0.0}, "lowest_empty_state_shares": {"O": 0.25, "Si": 0.0, "Hf": 0.04, "Sc": 0.0, "V": 0.71}, "threshold_shift_V": 0.308, "largest_force_left_eV_per_angstrom": 0.086, "dopants": {"Sc": {"effective_coordination_number": 3.63, "oxygen_bond_angstrom": 2.03, "share_of_its_oxygens_on_Si": 0.33, "share_of_its_oxygens_on_Hf": 0.56}, "V": {"effective_coordination_number": 3.9, "oxygen_bond_angstrom": 1.726, "share_of_its_oxygens_on_Si": 0.12, "share_of_its_oxygens_on_Hf": 0.75}}, "Si_O_Si_bridges": 43, "oxygens_on_one_Si": 10, "O_O_bonds": 0}, "structure_from_the_learned_potentials": {"cell_angstrom": [10.5, 10.5, 30.0], "elements": "O O Si Si Si O O O Si O O Si O O Si O Si O Si Si O O O O O Si O Si O O O O Si O Si Si O O Si O O O O Si O O O O O O Si O O Si O O O O O O Si O Si O Si Si O O O Si Si O O O O O O O Hf O O Hf O Hf O Hf Hf O Hf O Hf Hf O O Hf O O O Hf O O O O O O Hf O O Hf O O Hf O O Hf O Hf O Hf O Hf Hf Hf O Hf O Hf O O O Hf O O O O O O O O O Hf O O Hf O O O O O O O O Sc O O V O O O Sc V O V O O V V O O V", "tags": "11100011100110011011101000011110000000100010011110101111001111101011100022111121112122111221121122212221122111211111211112212211121212112211111211111111111111111111111111", "positions_angstrom": [[5.084, 10.354, 11.188], [9.653, 0.688, 10.651], [0.711, 6.001, 11.088], [5.177, 0.056, 7.0], [10.236, 8.836, 7.385], [8.065, 0.122, 8.699], [2.705, 3.322, 12.482], [2.527, 0.035, 10.674], [7.126, 2.32, 11.946], [1.141, 4.42, 7.779], [4.697, 5.555, 5.819], [1.308, 3.08, 11.728], [10.012, 9.876, 12.889], [2.021, 5.082, 5.414], [1.091, 3.98, 6.213], [3.336, 4.617, 15.205], [3.619, 10.03, 11.78], [6.965, 6.523, 6.962], [9.046, 9.977, 9.794], [4.763, 5.119, 9.656], [1.036, 6.26, 9.515], [5.476, 10.496, 8.562], [8.143, 6.792, 9.338], [4.266, 1.364, 6.6], [8.49, 2.088, 6.97], [3.159, 6.142, 5.945], [2.283, 10.496, 5.629], [5.419, 0.85, 9.957], [0.468, 4.453, 11.479], [1.575, 2.455, 10.251], [4.377, 6.612, 10.348], [9.384, 10.019, 6.59], [2.674, 8.983, 6.143], [4.204, 9.258, 6.72], [2.622, 1.268, 6.613], [8.585, 3.684, 6.626], [8.774, 4.814, 7.806], [2.877, 6.382, 7.532], [2.591, 1.353, 9.698], [6.706, 0.15, 6.393], [2.934, 7.616, 5.261], [1.292, 8.655, 6.974], [2.852, 8.802, 18.192], [8.154, 0.487, 7.121], [1.854, 2.555, 6.034], [8.289, 8.921, 10.774], [3.226, 4.617, 9.401], [7.859, 3.763, 11.656], [5.603, 4.58, 10.966], [9.471, 7.399, 7.193], [6.869, 5.028, 11.985], [7.084, 4.106, 6.035], [7.331, 6.549, 11.671], [9.789, 0.828, 12.249], [6.721, 1.662, 10.503], [3.587, 8.469, 12.052], [10.009, 3.853, 5.78], [5.543, 4.683, 8.183], [3.379, 0.244, 13.218], [9.902, 6.883, 11.4], [8.456, 7.311, 10.82], [6.758, 5.09, 13.599], [3.698, 8.619, 19.561], [2.164, 1.002, 8.172], [3.596, 6.897, 11.778], [2.068, 5.464, 8.595], [0.36, 2.012, 12.535], [4.147, 1.862, 9.758], [8.3, 1.434, 12.792], [8.352, 6.4, 7.825], [6.032, 5.204, 6.709], [10.206, 9.215, 8.966], [9.286, 3.328, 23.095], [1.781, 10.189, 22.476], [9.989, 1.822, 21.125], [6.845, 6.936, 15.849], [8.655, 10.284, 15.246], [0.194, 8.685, 20.44], [3.223, 8.589, 22.924], [9.791, 3.407, 19.125], [4.454, 1.779, 17.727], [8.544, 5.04, 19.351], [9.865, 8.672, 24.739], [5.698, 3.69, 21.66], [1.811, 1.594, 24.401], [2.992, 1.552, 22.738], [3.667, 1.69, 19.605], [2.849, 8.16, 20.887], [8.07, 5.774, 15.021], [4.04, 3.371, 22.89], [8.598, 1.409, 22.89], [8.681, 8.76, 19.525], [9.494, 0.133, 19.296], [6.722, 4.745, 23.635], [5.838, 10.209, 21.774], [7.238, 3.306, 18.65], [9.677, 7.022, 22.853], [7.124, 7.735, 24.666], [5.848, 6.609, 23.714], [7.495, 8.42, 18.082], [9.792, 10.164, 22.599], [1.416, 3.544, 22.601], [1.892, 8.64, 24.554], [7.306, 1.788, 21.314], [6.426, 4.152, 16.238], [0.538, 6.915, 24.314], [1.635, 6.804, 22.616], [4.795, 3.6, 19.851], [3.701, 5.451, 19.565], [1.934, 6.3, 19.014], [1.804, 5.019, 24.624], [2.824, 3.22, 16.742], [2.297, 4.963, 20.954], [1.959, 1.25, 16.763], [0.885, 3.456, 20.515], [2.09, 1.745, 20.979], [8.631, 5.232, 22.855], [4.715, 5.503, 21.613], [10.053, 9.114, 14.745], [4.249, 7.111, 16.065], [0.835, 6.773, 20.562], [2.935, 5.165, 22.915], [0.423, 3.377, 24.295], [6.931, 0.708, 18.606], [8.294, 8.532, 23.261], [9.807, 1.412, 24.582], [0.618, 0.101, 20.696], [7.559, 4.499, 21.031], [1.966, 7.062, 14.706], [7.291, 10.325, 23.258], [5.861, 7.622, 17.343], [9.828, 5.203, 24.636], [7.521, 9.21, 21.024], [5.308, 8.38, 22.477], [7.383, 6.854, 22.352], [4.496, 9.997, 19.974], [3.853, 6.755, 23.976], [4.219, 0.013, 23.162], [4.199, 6.169, 13.128], [2.323, 3.194, 18.91], [8.428, 1.835, 19.533], [5.35, 9.599, 17.056], [9.393, 6.836, 19.469], [0.599, 10.262, 24.188], [9.102, 2.132, 16.87], [3.045, 9.76, 15.836], [3.486, 2.169, 15.054], [2.039, 6.484, 11.822], [4.778, 1.595, 21.32], [1.036, 0.293, 14.57], [6.593, 5.75, 18.416], [1.891, 0.332, 19.084], [4.238, 3.463, 13.621], [5.895, 2.472, 12.972], [0.515, 9.356, 16.779], [9.737, 3.655, 16.466], [4.643, 7.322, 19.168], [0.946, 3.811, 16.464], [6.401, 1.34, 15.893], [8.156, 1.614, 15.041], [5.997, 4.24, 17.796], [10.15, 5.068, 21.022], [3.407, 6.36, 14.817], [9.299, 7.258, 14.592], [9.093, 3.732, 14.876], [1.912, 10.068, 17.339], [2.642, 0.543, 14.802], [8.944, 5.088, 17.076], [4.2, 4.619, 17.677], [5.832, 0.676, 17.311]]}, "structure_after_r2SCAN": {"cell_angstrom": [10.5, 10.5, 30.0], "elements": "O O Si Si Si O O O Si O O Si O O Si O Si O Si Si O O O O O Si O Si O O O O Si O Si Si O O Si O O O O Si O O O O O O Si O O Si O O O O O O Si O Si O Si Si O O O Si Si O O O O O O O Hf O O Hf O Hf O Hf Hf O Hf O Hf Hf O O Hf O O O Hf O O O O O O Hf O O Hf O O Hf O O Hf O Hf O Hf O Hf Hf Hf O Hf O Hf O O O Hf O O O O O O O O O Hf O O Hf O O O O O O O O Sc O O V O O O Sc V O V O O V V O O V", "tags": "11100011100110011011101000011110000000100010011110101111001111101011100022111121112122111221121122212221122111211111211112212211121212112211111211111111111111111111111111", "positions_angstrom": [[5.097, 10.319, 11.152], [9.635, 0.705, 10.624], [0.676, 6.032, 11.036], [5.177, 0.056, 7.0], [10.236, 8.836, 7.385], [8.065, 0.122, 8.699], [2.684, 3.403, 12.444], [2.526, 0.04, 10.674], [7.081, 2.298, 11.954], [1.141, 4.42, 7.779], [4.697, 5.555, 5.819], [1.289, 3.118, 11.699], [10.066, 9.876, 12.805], [2.021, 5.082, 5.414], [1.091, 3.98, 6.213], [2.801, 4.89, 15.096], [3.634, 10.058, 11.774], [6.965, 6.523, 6.962], [9.041, 9.974, 9.789], [4.744, 5.136, 9.628], [1.013, 6.281, 9.469], [5.476, 10.496, 8.562], [8.099, 6.78, 9.338], [4.266, 1.364, 6.6], [8.49, 2.088, 6.97], [3.159, 6.142, 5.945], [2.283, 10.496, 5.629], [5.419, 0.847, 9.95], [0.446, 4.489, 11.434], [1.57, 2.462, 10.24], [4.358, 6.63, 10.334], [9.384, 10.019, 6.59], [2.674, 8.983, 6.143], [4.204, 9.258, 6.72], [2.622, 1.268, 6.613], [8.585, 3.684, 6.626], [8.774, 4.814, 7.806], [2.877, 6.382, 7.532], [2.588, 1.356, 9.699], [6.706, 0.15, 6.393], [2.934, 7.616, 5.261], [1.292, 8.655, 6.974], [2.688, 8.864, 18.03], [8.154, 0.487, 7.121], [1.854, 2.555, 6.034], [8.256, 8.923, 10.759], [3.212, 4.621, 9.407], [7.829, 3.74, 11.671], [5.58, 4.582, 10.917], [9.471, 7.399, 7.193], [6.82, 4.993, 11.948], [7.084, 4.106, 6.035], [7.342, 6.51, 11.7], [9.78, 0.845, 12.218], [6.723, 1.65, 10.493], [3.574, 8.499, 12.076], [10.009, 3.853, 5.78], [5.543, 4.683, 8.183], [3.452, 0.347, 13.176], [9.877, 6.915, 11.368], [8.417, 7.314, 10.812], [6.542, 5.025, 13.539], [3.544, 8.717, 19.394], [2.164, 1.002, 8.172], [3.55, 6.939, 11.741], [2.068, 5.464, 8.595], [0.304, 2.074, 12.495], [4.146, 1.861, 9.763], [8.262, 1.389, 12.781], [8.352, 6.4, 7.825], [6.032, 5.204, 6.709], [10.206, 9.215, 8.966], [9.081, 3.434, 22.894], [1.576, 10.294, 22.275], [9.801, 1.934, 20.873], [6.599, 6.887, 15.645], [8.809, 10.115, 15.188], [-0.012, 8.768, 20.277], [3.018, 8.694, 22.723], [9.563, 3.573, 18.868], [4.441, 1.904, 17.607], [8.252, 5.16, 19.164], [9.66, 8.778, 24.538], [5.487, 3.789, 21.463], [1.606, 1.699, 24.2], [2.787, 1.658, 22.537], [3.456, 1.772, 19.399], [2.665, 8.263, 20.693], [7.917, 5.765, 14.928], [3.835, 3.476, 22.689], [8.393, 1.515, 22.689], [8.489, 8.856, 19.329], [9.359, 0.192, 19.084], [6.517, 4.85, 23.434], [5.646, 10.324, 21.581], [6.983, 3.314, 18.506], [9.472, 7.128, 22.652], [6.919, 7.841, 24.465], [5.643, 6.714, 23.513], [7.318, 8.354, 17.902], [9.586, 10.269, 22.398], [1.211, 3.65, 22.4], [1.687, 8.746, 24.353], [7.119, 1.855, 21.094], [5.994, 4.006, 16.116], [0.332, 7.02, 24.113], [1.43, 6.91, 22.415], [4.584, 3.726, 19.636], [3.48, 5.578, 19.384], [1.706, 6.405, 18.812], [1.599, 5.125, 24.423], [2.534, 3.393, 16.591], [2.08, 5.07, 20.753], [1.876, 1.384, 16.636], [0.667, 3.564, 20.316], [1.885, 1.861, 20.786], [8.426, 5.338, 22.654], [4.509, 5.607, 21.425], [10.203, 8.93, 14.576], [3.973, 7.214, 15.886], [0.604, 6.855, 20.372], [2.73, 5.27, 22.714], [0.218, 3.482, 24.094], [6.833, 0.656, 18.443], [8.089, 8.637, 23.06], [9.602, 1.517, 24.381], [0.441, 0.185, 20.483], [7.334, 4.596, 20.844], [1.648, 7.5, 14.534], [7.086, 10.431, 23.057], [5.69, 7.586, 17.192], [9.622, 5.308, 24.434], [7.335, 9.306, 20.821], [5.103, 8.486, 22.276], [7.172, 6.967, 22.144], [4.332, 10.096, 19.784], [3.648, 6.861, 23.775], [4.014, 0.118, 22.961], [4.038, 6.188, 13.128], [2.095, 3.267, 18.721], [8.28, 1.896, 19.284], [5.169, 9.58, 17.032], [9.173, 6.916, 19.305], [0.394, 10.367, 23.987], [8.879, 2.047, 16.931], [3.058, 9.94, 15.74], [3.406, 2.419, 14.958], [1.987, 6.563, 11.761], [4.569, 1.709, 21.11], [1.066, 0.424, 14.427], [6.295, 5.724, 18.234], [1.76, 0.403, 18.912], [4.257, 3.68, 13.544], [5.792, 2.487, 12.89], [0.499, 9.374, 16.586], [9.43, 3.63, 16.502], [4.466, 7.406, 19.012], [0.604, 3.861, 16.394], [6.336, 1.134, 15.719], [8.167, 1.374, 15.037], [5.663, 4.158, 17.687], [9.927, 5.147, 20.854], [3.027, 6.569, 14.688], [9.195, 7.183, 14.486], [8.831, 3.615, 14.899], [1.85, 10.144, 17.147], [2.634, 0.736, 14.7], [8.607, 5.145, 16.924], [3.895, 4.745, 17.507], [5.696, 0.654, 17.183]]}, "run_times": ["melt and quench of 2 cells with the learned potential PET-MAD, 64 runs (170 atoms): 3,135 to 6,532 s each on 4 vCPUs (AMD EPYC).", "r²SCAN relaxation, 127 runs (170 atoms): 95 to 1,466 s each on 16 vCPUs (AMD EPYC, Intel Xeon).", "HSE06 single point, 4 runs (170 atoms): 606 to 835 s each on 16 vCPUs (AMD EPYC)."]}